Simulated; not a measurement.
{"formula": "SnP4O11", "space_group": "P-1", "property": "electric field gradients and quadrupole couplings", "method": {"name": "r²SCAN", "program": "dft", "known_error": "In our tests on 74 crystals, 83 quadrupole couplings of various elements lay typically 10% from the measured ones, and within 25% four times in five, though small ones can be far off."}, "notes": ["The gradients are for atoms at rest. Vzz is the tensor's principal value of largest size. A coupling is the size of eQVzz/h, for the isotope's tabulated quadrupole moment Q (Stone, IAEA, INDC(NDS)-0833, 2021). A site's number counts its element's sites in the structure's order.", "Spin–orbit coupling is left out, which can move the gradients at and beside Sn. In our tests it moved some heavy elements' by next to nothing, and Bi's in Bi₂Se₃ by over half.", "The remaining notes are on the crystal's structure and ground state.", "The gap in r²SCAN is typically 20 to 30% too narrow, by our tests."], "caution": "The crystal's structure or ground state is in some doubt; see the notes after the results.", "values": {"sites": {"Sn1": {"Vzz_1e21_V_per_m2": -11.0, "asymmetry": 0.38}, "Sn2": {"Vzz_1e21_V_per_m2": -11.4, "asymmetry": 0.2}, "P1": {"Vzz_1e21_V_per_m2": -9.77, "asymmetry": 0.46}, "P2": {"Vzz_1e21_V_per_m2": -5.35, "asymmetry": 0.28}, "P3": {"Vzz_1e21_V_per_m2": -9.7, "asymmetry": 0.44}, "P4": {"Vzz_1e21_V_per_m2": -7.08, "asymmetry": 0.19}, "P5": {"Vzz_1e21_V_per_m2": -5.59, "asymmetry": 0.19}, "P6": {"Vzz_1e21_V_per_m2": -7.09, "asymmetry": 0.32}, "P7": {"Vzz_1e21_V_per_m2": -9.7, "asymmetry": 0.37}, "P8": {"Vzz_1e21_V_per_m2": -9.4, "asymmetry": 0.35}, "O1": {"Vzz_1e21_V_per_m2": 10.4, "asymmetry": 0.08, "Vzz_axis": "towards a neighbouring P", "isotope": "17O", "quadrupole_coupling_size_MHz": 6.44, "highest_NQR_line_MHz": 1.93}, "O2": {"Vzz_1e21_V_per_m2": 9.07, "asymmetry": 0.27, "Vzz_axis": "towards a neighbouring P", "isotope": "17O", "quadrupole_coupling_size_MHz": 5.62, "highest_NQR_line_MHz": 1.66}, "O3": {"Vzz_1e21_V_per_m2": 9.26, "asymmetry": 0.04, "Vzz_axis": "towards a neighbouring P", "isotope": "17O", "quadrupole_coupling_size_MHz": 5.73, "highest_NQR_line_MHz": 1.72}, "O4": {"Vzz_1e21_V_per_m2": 14.0, "asymmetry": 0.3, "Vzz_axis": "at 19° to its shortest bond (to P)", "isotope": "17O", "quadrupole_coupling_size_MHz": 8.65, "highest_NQR_line_MHz": 2.55}, "O5": {"Vzz_1e21_V_per_m2": 13.9, "asymmetry": 0.27, "Vzz_axis": "at 21° to its shortest bond (to P)", "isotope": "17O", "quadrupole_coupling_size_MHz": 8.59, "highest_NQR_line_MHz": 2.54}, "O6": {"Vzz_1e21_V_per_m2": 13.8, "asymmetry": 0.42, "Vzz_axis": "at 23° to its shortest bond (to P)", "isotope": "17O", "quadrupole_coupling_size_MHz": 8.57, "highest_NQR_line_MHz": 2.49}, "O7": {"Vzz_1e21_V_per_m2": 7.72, "asymmetry": 0.43, "Vzz_axis": "towards a neighbouring P", "isotope": "17O", "quadrupole_coupling_size_MHz": 4.78, "highest_NQR_line_MHz": 1.38}, "O8": {"Vzz_1e21_V_per_m2": 14.5, "asymmetry": 0.3, "Vzz_axis": "at 18° to its shortest bond (to P)", "isotope": "17O", "quadrupole_coupling_size_MHz": 8.96, "highest_NQR_line_MHz": 2.64}, "O9": {"Vzz_1e21_V_per_m2": 10.4, "asymmetry": 0.12, "Vzz_axis": "towards a neighbouring P", "isotope": "17O", "quadrupole_coupling_size_MHz": 6.42, "highest_NQR_line_MHz": 1.92}, "O10": {"Vzz_1e21_V_per_m2": 8.83, "asymmetry": 0.18, "Vzz_axis": "towards a neighbouring P", "isotope": "17O", "quadrupole_coupling_size_MHz": 5.46, "highest_NQR_line_MHz": 1.63}, "O11": {"Vzz_1e21_V_per_m2": 6.97, "asymmetry": 0.02, "Vzz_axis": "towards a neighbouring P", "isotope": "17O", "quadrupole_coupling_size_MHz": 4.32, "highest_NQR_line_MHz": 1.29}, "O12": {"Vzz_1e21_V_per_m2": 13.6, "asymmetry": 0.36, "Vzz_axis": "at 24° to its shortest bond (to P)", "isotope": "17O", "quadrupole_coupling_size_MHz": 8.4, "highest_NQR_line_MHz": 2.46}, "O13": {"Vzz_1e21_V_per_m2": 13.5, "asymmetry": 0.41, "Vzz_axis": "at 26° to its shortest bond (to P)", "isotope": "17O", "quadrupole_coupling_size_MHz": 8.37, "highest_NQR_line_MHz": 2.43}, "O14": {"Vzz_1e21_V_per_m2": 9.15, "asymmetry": 0.04, "Vzz_axis": "towards a neighbouring P", "isotope": "17O", "quadrupole_coupling_size_MHz": 5.66, "highest_NQR_line_MHz": 1.7}, "O15": {"Vzz_1e21_V_per_m2": 9.88, "asymmetry": 0.1, "Vzz_axis": "towards a neighbouring P", "isotope": "17O", "quadrupole_coupling_size_MHz": 6.12, "highest_NQR_line_MHz": 1.83}, "O16": {"Vzz_1e21_V_per_m2": 14.0, "asymmetry": 0.28, "Vzz_axis": "at 21° to its shortest bond (to P)", "isotope": "17O", "quadrupole_coupling_size_MHz": 8.7, "highest_NQR_line_MHz": 2.57}, "O17": {"Vzz_1e21_V_per_m2": 8.46, "asymmetry": 0.25, "Vzz_axis": "towards a neighbouring P", "isotope": "17O", "quadrupole_coupling_size_MHz": 5.24, "highest_NQR_line_MHz": 1.55}, "O18": {"Vzz_1e21_V_per_m2": 13.7, "asymmetry": 0.48, "Vzz_axis": "at 22° to its shortest bond (to P)", "isotope": "17O", "quadrupole_coupling_size_MHz": 8.47, "highest_NQR_line_MHz": 2.44}, "O19": {"Vzz_1e21_V_per_m2": 8.77, "asymmetry": 0.3, "Vzz_axis": "towards a neighbouring P", "isotope": "17O", "quadrupole_coupling_size_MHz": 5.43, "highest_NQR_line_MHz": 1.6}, "O20": {"Vzz_1e21_V_per_m2": 14.2, "asymmetry": 0.28, "Vzz_axis": "at 19° to its shortest bond (to P)", "isotope": "17O", "quadrupole_coupling_size_MHz": 8.81, "highest_NQR_line_MHz": 2.6}, "O21": {"Vzz_1e21_V_per_m2": 13.5, "asymmetry": 0.4, "Vzz_axis": "at 24° to its shortest bond (to P)", "isotope": "17O", "quadrupole_coupling_size_MHz": 8.34, "highest_NQR_line_MHz": 2.43}, "O22": {"Vzz_1e21_V_per_m2": 6.79, "asymmetry": 0.12, "Vzz_axis": "towards a neighbouring P", "isotope": "17O", "quadrupole_coupling_size_MHz": 4.2, "highest_NQR_line_MHz": 1.26}}}, "structure": {"cell": {"a": 9.881, "b": 9.846, "c": 10.289, "alpha": 72.36, "beta": 72.14, "gamma": 87.72}, "sites": [["Sn", "2i", 0.2293, 0.2916, 0.5113], ["Sn", "2i", 0.2716, 0.7274, 1.0341], ["P", "2i", 0.0249, 0.4182, 0.2771], ["P", "2i", 0.0529, 0.2557, 0.0747], ["P", "2i", 0.0741, 0.9566, 0.2468], ["P", "2i", 0.2744, 0.674, 0.5462], ["P", "2i", 0.2846, 0.9725, 0.3986], ["P", "2i", 0.3547, 0.2719, 0.9267], ["P", "2i", 0.4403, 0.5637, 0.7485], ["P", "2i", 0.424, 0.0576, 0.7679], ["O", "2i", 0.0781, 0.7562, 0.9604], ["O", "2i", 0.0735, 0.1044, 0.6835], ["O", "2i", 0.0776, 0.3045, 0.3798], ["O", "2i", 0.0708, 0.1296, 0.2009], ["O", "2i", 0.1448, 0.6154, 0.6852], ["O", "2i", 0.0715, 0.3892, 0.1206], ["O", "2i", 0.0552, 0.5712, 0.2475], ["O", "2i", 0.1428, 0.9408, 0.3743], ["O", "2i", 0.2953, 0.1072, 0.4282], ["O", "2i", 0.1741, 0.9187, 0.125], ["O", "2i", 0.2691, 0.6495, 0.4155], ["O", "2i", 0.1874, 0.2677, 0.9395], ["O", "2i", 0.288, 0.8412, 0.5322], ["O", "2i", 0.3272, 0.6045, 0.8603], ["O", "2i", 0.3523, -0.0872, 0.8361], ["O", "2i", 0.4033, 0.6118, 0.5977], ["O", "2i", 0.3987, 0.1579, 0.6402], ["O", "2i", 0.4042, 0.9585, 0.2646], ["O", "2i", 0.407, 0.3972, 0.2888], ["O", "2i", 0.4053, 0.1303, 0.8932], ["O", "2i", 0.4199, 0.391, 0.7805], ["O", "2i", 0.3826, 0.2839, 0.0535]], "relaxed_in": "r²SCAN", "starting_structure": "a calculated one from the Materials Project"}, "ground_state": {"method": "r²SCAN", "program": "dft", "energy_above_hull_meV_per_atom": 26, "magnetic_order": "none"}, "notes_on_the_results": {"notes": ["By Löwdin's projections, O16's p orbital along the axis of Vzz holds 1.47 electrons, and the two across it 1.81 each on average; O20's p orbital along the axis of Vzz holds 1.47 electrons, and the two across it 1.81 each on average; O8's p orbital along the axis of Vzz holds 1.48 electrons, and the two across it 1.81 each on average. These counts move charge from anions to cations, so they compare only between sites with like neighbours, and to about 0.03 electron. In our tests such counts followed large changes of a gradient, but not always those of about 10%.", "The remaining notes are on the crystal's structure and ground state.", "The crystal's relaxation moved far from the starting structure."]}, "run_times": {"this_property": ["r²SCAN single point with electric field gradients (64 atoms, 48 k-points): 59 s on 16 vCPUs (Intel Xeon).", "r²SCAN single point (64 atoms, 48 k-points): 99 s on 16 vCPUs (Intel Xeon).", "Together these used 42 vCPU-minutes."]}}